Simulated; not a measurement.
{"formula": "Sc2RuIn3", "space_group": "P6_3/mmc", "property": "optical response and colour of a metal", "method": {"name": "r²SCAN", "program": "dft", "known_error": "In our tests on 21 metals, its reflectance near 633 nm missed the measured one by 4 percentage points in the median, but by 19 to 28 in copper, TiN and AuAl₂, and in an earlier test by 38 in VN."}, "notes": ["The spectrum is that of independent particles, without local fields or spin–orbit coupling. The free electrons' damping isn't calculated, but taken as 0.1 eV. The transitions between bands are smeared by 0.1 eV, and their lifetimes, which would smooth peaks and dips, are left out.", "A reflectance is a flat surface's at normal incidence, and the colour is that of its mirror reflection in daylight. They and ε are means over polarisations. The film is free-standing and has that mean ε, and the sunlight is AM1.5G. The sphere is far smaller than the wavelength, and a value for a range is a mean over photon energy.", "These are the figures of the magnetic order that is given, and can change much with that order. The plasma energy and colour can be far off if the moments are false.", "The lowest plasmon is taken as the first energy at which ε₁ rises through zero with an ε₂ under 2, or under 5 if that zero is sharp. The strongest peak of energy loss can lie far higher. Over 8 eV ε₁ often grazes zero, so the plasmon can be many eV wide, and another zero could have counted. Its energy hasn't been tested against measurement."], "caution": "The crystal's structure or ground state is in some doubt; see the notes after the results.", "values": {"unscreened_plasma_energy_of_free_electrons_eV": 2.12, "polarisation_of_plasmon_and_onset": "none, as they are those of the mean ε", "lowest_plasmon_eV": 13.57, "interband_onset_eV": null, "reflectance_percent": {"450 nm": 52, "550 nm": 53, "633 nm": 55, "650 nm": 55}, "permittivity_at_633_nm": {"ε1": 0.31, "ε2": 22}, "interband_ε2": {"0.5 eV": 43, "0.75 eV": 32, "1 eV": 38, "1.25 eV": 32, "1.5 eV": 28, "2 eV": 21, "3 eV": 10, "5 eV": 10}, "colour_CIELAB": {"L*": 78, "a*": 0, "b*": 2, "C*": 2}, "sunlight_absorbed_by_an_opaque_piece_percent": 45, "daylight_through_a_10_nm_film_percent": 23, "width_of_hyperbolic_range_eV": 0.0, "absorption_of_a_small_sphere_in_water_um2_per_um3": {"400 to 700 nm": 16, "700 to 1350 nm": 4.3}, "mean_interband_ε2_from_800_to_2500_nm": 34}, "structure": {"cell": {"a": 5.681, "c": 8.868}, "sites": [["Sc", "4f", "1/3", "2/3", 0.0523], ["Ru", "2a", 0, 0, 0], ["In", "6h", 0.833, 0.666, 0.25]], "relaxed_in": "r²SCAN", "starting_structure": "a calculated one from the Alexandria database"}, "ground_state": {"method": "r²SCAN", "program": "dft", "energy_above_hull_meV_per_atom": 131, "magnetic_order": "ferromagnetic", "kind_of_order_is_decided_in_this_method": false}, "notes_on_the_results": {"notes": ["The mean ε₁ first rises through zero at 0.25 eV, but with an ε₂ of 58 that is too damped to count as a plasmon. The lowest zero that is sharp, or has little loss, is the plasmon at 13.57 eV.", "Up to 8 eV, the mean ε₂ of the transitions between bands has a local peak of 13 at 3.8 eV. It is already over 1 at 0.3 eV, the lowest energy that is looked at, so no onset is given. A clear window, in which it stays under 1 just above the plasmon, is looked for only where the plasmon lies under 5 eV.", "At 633 nm, depending on the polarisation, it reflects 56% across c and 53% along c, a contrast of 3 points.", "Between 0.5 and 5 eV, a small sphere of it in water absorbs with its most prominent peak at 3.17 eV, where its cross-section for each volume is 30 μm² per μm³ and ε is −0.16 + 10i for the polarisation that absorbs most. By 5 eV that cross-section has risen further, to 46. The sphere's plasmon needs ε₁ near −3.5 and a small ε₂.", "From 4.62 eV to 5.17 eV, ε₁ is negative for one polarisation and positive for another, and that is the widest of several such stretches. But to count as hyperbolic it has to be larger in size than ε₂ in both, and no such range is 0.05 eV wide. Within that stretch it comes nearest at 4.96 eV, where ε is 1.1 + 10i across c and −1.3 + 9.8i along c.", "The remaining notes are on the crystal's structure and ground state.", "The magnetic order is undecided, since the lowest states are too close to rank with confidence. DFT often gives a metal weak moments that the real one lacks, so this one's may not be real."]}, "run_times": {"this_property": ["r²SCAN single point with independent-particle optics (12 atoms, 600 k-points, 181 bands, k·p interpolation between the k-points, spin-polarised): 2.6 min on 16 vCPUs (Intel Xeon)."]}}